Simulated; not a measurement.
{"film": "amorphous In–Ga–Zn oxide (In:Ga:Zn = 2:1:1)", "defect": "one H in an oxygen vacancy", "method": "Plane-wave PAW DFT in VASP 6.6.1, with the potentials In_d, Ga_d_GW, Zn, O and H, at 450 eV, in a periodic amorphous cell of about 72 metal atoms, made self-consistent at the one k-point (¼, ¼, ¼). Each run begins with a rough one in PBEsol, which in a charged cell gives a BRMIX warning, as it starts from neutral atoms. Every run is a single point at a structure that r²SCAN relaxed in our DFT code, in a cell that a learned potential had quenched. A defect's structure is a minimum from a search about one site. It needn't be the lowest there, nor its charge the stable one. The cell has one defect for about 100 O, and a uniform background cancels any charge. Its O are matched to the perfect film's by the least movement, which also names any vacant site, and a distance from the defect is from the nearest of that site and its H. r²SCAN and LAK are meta-GGAs, and HSE06 is a screened hybrid. A quadrupole coupling, as NMR sees it, is C_Q = eQV_zz/h, where V_zz is the largest principal value in size of the electric field gradient at the nucleus, with the atoms at rest and no spin. η is that tensor's asymmetry, from 0 to 1, and near 1 the sign of C_Q means little. Q is 2.85783 for ²H, −25.58 for ¹⁷O, 772 for ¹¹⁵In, 107 for ⁷¹Ga and 122 for ⁶⁷Zn, in mb (Pyykkö, Mol. Phys. 116, 1328, 2018), the last good to 8%. The cores are frozen, so their polarisation is left out. The atoms described are any H, any hydroxyl's O, the nearest metal to any H on metal and, where electrons are trapped, the nearby metal or pair of metals whose spheres gain most s electrons in r²SCAN. Beside an H, those must also match the metals that hold the electrons in our DFT code. If that leaves no O or no metal, the most changed one is added, which is that within 4 Å whose 1s level the defect moves most, up or down. In, Ga and Zn count as bonded to O within 2.65, 2.35 and 2.5 Å, and to H within 2.45, 2.2 and 2.25, and H to O within 1.3.", "film's_making": "The film is modelled by 8 cubic, periodic and stoichiometric cells of 171 atoms, with no surface and no hydrogen of their own. A learned potential cooled each from a melt, at 10 K/ps from 1,900 to 700 K, at no pressure. r²SCAN relaxed the cells to zero pressure, though a cube keeps a shear stress of about 1 GPa, and aged them: it put a vacancy (neutral, and +2) or a proton at each O, or a hydride beside each metal atom, relaxed, undid that and relaxed again, and kept any form that was over 0.04 eV lower with no O–O or metal–metal bond. A wider search can still find lower ones. A sputtered or ALD film isn't made so, and its structure may differ.", "known_errors": "Against PySCF's r²SCAN with all electrons in 11 small molecules, the gradients at In, Ga and Zn were on average 10 to 12% too small with the usual potentials, and 2 to 4% with semicore ones, which free the next s and p shells. With either they were about 4% too small at O, and 3% too large at H. In four cells of amorphous InGaZnO₄, semicore potentials raised In's by 10%, Ga's by 9% and Zn's by 4%. No value here is corrected for that. In five defects' cells with the usual potentials, a cutoff of 600 eV or four k-points moved an element's in r²SCAN by under 1% on average. No larger cell was tried, and no second code has repeated a film.", "lab_check": "Against seven measured couplings of Zn, Ga and O in crystalline oxides and hydroxides, r²SCAN's median miss was 20%, which misses our bar of 15%, LAK's 20% and HSE06's 18%. r²SCAN's were 20 to 26% too small at three Ga, 43% at the one Zn, and up to 17% too large at three O. With semicore potentials, which we tried afterwards, its median miss was 18%. We found none at In or H, or in a film.", "series": "Quadrupole couplings: single H atoms in oxygen vacancies in amorphous In–Ga–Zn oxide (In:Ga:Zn = 2:1:1)", "cell": {"name": "cell 8, site 126, from a later search", "atoms_with_no_defect": "In36 Ga18 Zn18 O99", "side_Å": 12.94, "film's_density_g/cm³": 6.1}, "charge": "−1", "hydrogen_is": "H on metal", "metals_about_the_vacant_site_in_the_perfect_film": "InGa2", "atoms_within_4_Å_of_the_defect_or_described_below,_by_their_numbers_in_this_cell,_xyz_in_Å": "the vacant site: 1.47 1.48 0.73; H 170: 0.00 0.00 0.00; Ga 39: 1.82 1.52 1.67; Ga 42: 2.20 2.51 -0.49; In 15: 0.12 -1.66 -0.85; In 35: -1.18 0.98 1.19; O 152: 0.34 0.90 2.61; O 112: 2.73 -0.15 1.80; O 117: -0.21 -0.30 -2.60; O 134: 2.05 3.05 2.79; O 79: -2.03 1.77 -0.51; O 73: 1.07 2.24 -1.93; O 88: 0.29 -2.55 1.14; O 156: -2.27 -0.73 1.54; O 148: 3.61 1.32 -1.23; O 118: 2.31 -1.26 -1.28; In 7: 3.75 -0.31 0.06; Zn 63: -1.67 0.94 -2.31; O 139: 0.21 4.27 0.23; Zn 59: 1.66 -1.67 2.02; O 82: 2.96 4.16 -0.12; O 135: -1.88 -2.55 -1.02; Zn 58: -1.17 -2.10 2.37; Zn 60: 0.00 2.52 3.66; In 22: 2.17 0.34 -2.71; In 0: 1.88 4.96 1.64; Zn 69: -0.94 3.46 -1.30; O 83: -1.73 2.80 2.48; Zn 67: 3.67 2.75 3.77; O 106: 0.54 -3.73 -1.32", "about_this_form": ["Its H is bonded as at charge +1, and metals nearby trap the two further electrons. Except in Ga-rich films with no In, such forms nearly always lie over their site's form at +1 in HSE06, even with the Fermi level at the conduction edge."], "nuclei": [{"nucleus": "²H of atom 170", "is": "an H on metal", "neighbours_(and_how_many_O_each_metal_has)": "In at 1.87 Å (5 O), In at 1.94 Å (4 O); nearest O at 2.62 and 2.74 Å", "C_Q_MHz": {"r²SCAN": 0.061, "LAK": 0.064, "HSE06": 0.063}, "η": {"r²SCAN": 0.15, "LAK": 0.14, "HSE06": 0.15}}, {"nucleus": "¹⁷O of atom 88", "is": "the most changed O within 4 Å", "neighbours_(and_how_many_O_each_metal_has)": "Zn at 1.85 Å (4 O), Zn at 1.97 Å (4 O), In at 2.19 Å (5 O), Zn at 2.28 Å (5 O)", "from_the_defect_Å": 2.81, "in_the_perfect_film": "Zn at 1.91 Å (4 O), Zn at 2.03 Å (4 O), In at 2.12 Å (5 O), In at 2.33 Å (6 O)", "moved_from_there_Å": 1.41, "in_the_perfect_film_in_r²SCAN": {"C_Q_MHz": 3.21, "η": 0.69}, "C_Q_MHz": {"r²SCAN": -2.53, "LAK": -2.37, "HSE06": -2.59}, "η": {"r²SCAN": 0.41, "LAK": 0.33, "HSE06": 0.4}}, {"nucleus": "¹¹⁵In of atom 15", "is": "the nearest metal to an H on metal", "neighbours": "O at 2.17, 2.19, 2.20, 2.24 and 2.26 Å; H at 1.87 Å; nearest metal Ga at 3.15 Å", "from_the_defect_Å": 1.87, "in_the_perfect_film": "O at 2.12, 2.12, 2.12, 2.18 and 2.20 Å; nearest metal Ga at 3.14 Å", "moved_from_there_Å": 0.15, "in_the_perfect_film_in_r²SCAN": {"C_Q_MHz": -82, "η": 0.55}, "C_Q_MHz": {"r²SCAN": -166, "LAK": -165, "HSE06": -172}, "η": {"r²SCAN": 0.32, "LAK": 0.31, "HSE06": 0.33}}, {"nucleus": "⁷¹Ga of atom 39", "is": "a metal with a share of the trapped electrons", "neighbours": "O at 1.86, 1.91 and 1.91 Å; nearest metal Ga at 2.41 Å", "from_the_defect_Å": 1.0, "in_the_perfect_film": "O at 1.85, 1.88, 1.95, 1.98 and 1.98 Å; nearest metal Zn at 2.88 Å", "moved_from_there_Å": 0.98, "s_electrons_gained_in_r²SCAN": 0.15, "in_the_perfect_film_in_r²SCAN": {"C_Q_MHz": 9.0, "η": 0.51}, "C_Q_MHz": {"r²SCAN": 26.7, "LAK": -27.8, "HSE06": -27.8}, "η": {"r²SCAN": 0.98, "LAK": 0.96, "HSE06": 0.99}}, {"nucleus": "⁷¹Ga of atom 42", "is": "a metal with a share of the trapped electrons", "neighbours": "O at 1.85, 1.85 and 1.99 Å; nearest metal Ga at 2.41 Å", "from_the_defect_Å": 1.76, "in_the_perfect_film": "O at 1.81, 1.82, 1.83 and 1.95 Å; nearest metal In at 3.08 Å", "moved_from_there_Å": 0.1, "s_electrons_gained_in_r²SCAN": 0.08, "in_the_perfect_film_in_r²SCAN": {"C_Q_MHz": 22.8, "η": 0.72}, "C_Q_MHz": {"r²SCAN": 25.4, "LAK": 26.5, "HSE06": 26.4}, "η": {"r²SCAN": 0.3, "LAK": 0.34, "HSE06": 0.3}}], "other_atoms_within_4_Å": {"columns": "the atom (and its neighbours), its distance from the defect in Å, C_Q in MHz in the perfect film in r²SCAN, the same here in r²SCAN, LAK and HSE06, and η here in r²SCAN", "rows": ["In 35 (4 O and 1 H, was 6 O) 1.94 211 -203 -202 -217 0.90", "O 152 (InGaZn) 2.27 2.33 1.91 1.80 2.00 0.72", "O 112 (InGaZn, was InGa2Zn) 2.32 -1.42 3.34 3.20 3.49 0.20", "O 117 (In2GaZn) 2.62 -3.52 2.57 2.41 2.66 0.92", "O 134 (InGaZn2, was InGaZn) 2.65 4.04 2.66 2.57 2.75 0.33", "O 79 (InGaZn2) 2.74 3.15 3.15 2.93 3.31 0.25", "O 73 (In2GaZn) 2.80 -3.15 -3.47 -3.23 3.62 0.96", "O 156 (InZn2, was In2Zn2) 2.84 3.54 4.47 4.08 4.72 0.09", "O 148 (In2GaZn) 2.91 -1.98 -1.69 -1.63 -1.80 0.93", "O 118 (In4) 2.92 2.05 1.46 1.33 1.60 0.81", "In 7 (5 O) 2.97 -221 181 181 191 0.75", "Zn 63 (4 O) 3.00 -10.6 -13.6 -13.7 -14.1 0.39", "O 139 (In3Zn) 3.10 -0.96 1.36 1.35 1.38 0.89", "Zn 59 (4 O) 3.10 -22.3 36.8 37.3 37.6 0.72", "O 82 (InGa2) 3.18 -4.62 -3.57 -3.39 -3.69 0.41", "O 135 (In2GaZn) 3.33 -1.92 -1.85 -1.85 -1.87 0.18", "Zn 58 (4 O) 3.37 22.6 -11.0 -11.2 -11.3 0.82", "Zn 60 (5 O, was 4 O) 3.43 -30.2 -28.6 -29.1 -29.5 0.89", "In 22 (7 O) 3.49 -255 -220 -219 -231 0.91", "In 0 (6 O) 3.62 -149 -194 -191 -204 0.42", "Zn 69 (6 O) 3.72 8.2 14.2 14.7 14.5 0.30", "O 83 (In3Zn) 3.87 2.32 3.02 2.94 3.14 0.74", "Zn 67 (4 O) 3.96 -31.1 -19.7 -20.0 -20.4 0.94", "O 106 (In2GaZn) 4.00 -1.60 -1.15 -1.10 -1.14 0.67"]}, "run_times": ["r²SCAN ground state, with core levels and field gradients, in VASP, 2 runs (171 atoms): 733 to 1,074 s each on 16 vCPUs (AMD EPYC, Intel Xeon).", "LAK ground state, with core levels and field gradients, in VASP (171 atoms): 767 s on 16 vCPUs (AMD EPYC).", "HSE06 ground state, with core levels and field gradients, in VASP (171 atoms): 2,877 s on 16 vCPUs (Intel Xeon)."]}